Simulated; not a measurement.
{"formula": "Ni3Rh2Ir2", "space_group": "C2/m", "property": "magnetocrystalline anisotropy and orbital moments", "method": {"name": "r²SCAN with spin–orbit coupling, in the projected form, by second variation, summed by tetrahedra, without the spins' canting", "program": "dft", "known_error": "On 20 ferromagnetic metals in our tests, given their measured structures and orders, it had the measured easy direction for 16 and the anisotropy constant within a factor of two for 10, but another order can reverse its sign. r²SCAN has no unique form for spins that can tilt. On 60 random magnets with small cells, in the DFT code but with smearing, older PAW data and coarser k-meshes, the spin–orbit part in its multicollinear form, which we trust less, differed from the projected form's by a median of 21%, and had the other sign for 6."}, "notes": ["The anisotropy field is 2K/M, the magnetic hardness is √(K/μ₀M²), and the bound on the energy product is for a coercivity as large as that field.", "With so heavy an element, second variation can be a third off a self-consistent result.", "The anisotropy is for 0 K, and includes the dipolar energy. We haven't tested the orbital moments against measurements.", "An element's sites are numbered as they come in the structure.", "The remaining notes are on the crystal's structure and ground state.", "r²SCAN can give a metal moments that are too large, or that the real one lacks, and can choose the wrong order."], "values": {"anisotropy_constant_MJ_per_m3": 2.66, "anisotropy_energy_meV_per_magnetic_atom": 0.49, "easy_axis": "[0.10 0 1]", "hard_axis": "b", "direction_is_clear_of_the_k_point_error": true, "anisotropy_field_T": 18, "magnetic_hardness_parameter": 4.89, "bound_on_the_energy_product_kJ_per_m3": 28, "spin_magnetisation_T": 0.37, "orbital_moments_μB": {"spins along [0.10 0 1]": {"Ni1": 0.025, "Ni2": 0.029, "Rh": 0.03, "Ir": -0.006}, "spins along [1 0 −0.02]": {"Ni1": 0.052, "Ni2": 0.02, "Rh": 0.021, "Ir": 0.031}}}, "structure": {"cell": {"a": 8.321, "b": 3.66, "c": 5.845, "beta": 97.16}, "sites": [["Ni", "2a", 0, 0, 0], ["Ni", "4i", 0.1444, 0, 0.431], ["Rh", "4i", 0.4305, 0, 0.2855], ["Ir", "4i", 0.2845, 0, 0.8495]], "relaxed_in": "r²SCAN", "starting_structure": "a calculated one from the Alexandria database"}, "ground_state": {"method": "r²SCAN", "program": "dft", "energy_above_hull_meV_per_atom": 36, "magnetic_order": "ferromagnetic"}, "notes_on_the_results": {"notes": ["Spin–orbit coupling is added to the collinear state by second variation. In r²SCAN the spin moments within atomic spheres are Ni1 0.72, Ni2 0.57, Rh 0.31, Ir 0.25 μB. The magnetic atoms are taken to be those of Ni1 and Ni2.", "The easiest direction is [0.10 0 1]. Spins along [1 0 −0.02] cost 0.49 meV per magnetic atom more, and along b, the hardest, 0.61. The barrier between the first two is K = 2.66 MJ/m³, to within about 0.11 from the k-points and how they are summed.", "In meV per magnetic atom, the energy along [1 0 −0.02] less that along [0.10 0 1] is made of +0.47 from spin–orbit coupling in second variation with smearing, +0.02 from removing the smearing and +0.00 from the dipolar fields between the atoms (without a sample's shape). Half the change in each element's spin–orbit energy is Ni +0.08, Rh −0.51, Ir +0.86. That splits what two elements cause together equally between them, and would add up to the first part if second order were exact.", "Orbital moments are means over a site's atoms, projected on orthogonalised (Löwdin) atomic orbitals, in second variation, and positive where parallel to the atom's spin.", "The dipolar part is summed over the spin density of the run without spin–orbit coupling. It leaves out each atom's field on itself, taking an atom to be all the points that lie nearest to it.", "In its projected form, r²SCAN sees the spin density only along the direction that is being tested, so a tilt of the spins away from that direction has no exchange field. Symmetry lets the spins cant when they lie along some of these directions. The projected form leaves out the energy of that canting, which can exceed the whole anisotropy, and reverse its sign.", "The finest k-mesh has 12,960 points. The directions' energies are summed on it by tetrahedra, which have no smearing but converge more slowly with the k-mesh. The density, the spin and orbital moments and the elements' shares have a Gaussian smearing of 0.1 eV. The PAW data and the cutoff, of 627 eV, are the defaults of the DFT code."]}, "run_times": {"this_property": ["r²SCAN single point (7 atoms, 480 k-points, spin-polarised): 31 s on 8 vCPUs (Intel Xeon).", "NumPy and SciPy, dipolar sum over the spin density: 3 s on 8 vCPUs (Intel Xeon).", "r²SCAN single point with force-theorem magnetic anisotropy, continued from the converged state, 2 runs (7 atoms, 480 k-points, spin-polarised): 4.6 min (3,840-point k-mesh for the non-self-consistent bands) and 10 min (12,960-point k-mesh for the non-self-consistent bands) on 8 vCPUs (Intel Xeon).", "Together these used 2.0 vCPU-hours."]}}